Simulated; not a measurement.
{"material": "amorphous Al₂O₃", "defect": "I in place of O", "method": "These results are calculated by density functional theory, in the hybrid HSE06 unless a key names another functional. The film is modelled by 6 periodic cells, with no surface, which were chosen from 8 for a low energy and a wide gap. First the learned potential PET-MAD-S 1.6 quenched them from the melt at about 60 K/ps, with springs to keep hot anions from pairing. r²SCAN then aged each by keeping whichever of over 100 local disturbances lowered it, and r²SCAN+rVV10 relaxed it to zero stress. Plain r²SCAN then relaxed its atoms once more. Each site is a random O atom of a cell. The film only relaxes about the defect, and isn't melted or annealed with it, so an impurity that was there during growth may be bonded otherwise. Our plane-wave PAW DFT code relaxed each charge at fixed volume and spin, first in r²SCAN (500 eV) from distorted starts and from the neighbouring charges' structures, and then in HSE06 (450 eV) from the best of those, at the k-point (¼, ¼, ¼), with Γ too for the band edges. Spin–orbit coupling and zero-point motion are left out. Charged cells have Kumagai and Oba's correction, and vertical levels that of Gake et al., both in our own code, with the film's dielectric constants from perturbation theory in r²SCAN, at Γ in one to three of its cells.", "known_error": "In our tests, mostly on vacancies, H and main-group guests in oxides and nitrides, a site's thermodynamic level in HSE06 moved by 0.05 eV in VASP at the same structures (root mean square), by 0.2 in a cell four times as large, and by 0.2 with 60% more starts, which moved a mean of six sites by 0.1. Most hardly moved, and a few by 1 eV or more. Those starts moved HSE06's vertical levels by 0.4 eV, and formation energies in both HSE06 and r²SCAN by 0.2, apart from two sites in Si₃N₄. Where we compared them, HSE06's gaps of such cells lay from about 1.5 eV under measured ones (SiO₂ and AlN) to about 1 over (Nb₂O₅), so whether a level near an edge is in a real film's gap isn't settled.", "check_against_measurements": "In HSE06, eleven vertical levels in amorphous oxides were 0.9 eV from measured absorption, photoemission and detrapping energies (root mean square), which misses our bar of 0.6, though an absorption also has the attraction that these leave out. The error in a change was 1.2 eV, against 2.1 for predicting none. HSE06's thermodynamic levels in two silicate glasses failed against redox potentials in melts: under 80% of pairs were in order, and changes were worse than predicting none. A melt compensates each charge and these cells don't, and the errors follow the defect's charge, by about 1 eV for each unit.", "definitions": "A level is the Fermi level at which two relaxed charges are equal in energy, whatever barrier lies between them. A vertical level keeps the atoms of its first charge, and has no attraction between electron and hole. Each method's edges are its own highest filled and lowest empty levels of the same cell with nothing added. They can be tail states, and they and the film's own traps can lie on the miscoordinated atoms that a fast quench leaves. U is the level at which a charge gains an electron less that at which it loses one. It is given only at sites where every carrier is on or beside the defect, so its mean needn't be the difference of the mean levels. A carrier counts as spread if under about half of it lies in a sphere of 15 atoms' volume. So small a cell can't hold a shallow, hydrogen-like state. A state with no unpaired electron is spin-restricted. Each method has its own state of each charge, which is the lowest that it found, except that one with a spread carrier has to be 0.7 eV lower to count, and one with a carrier trapped elsewhere 0.5 eV. Charges that weren't tried can be lower, as the film itself can trap further carriers. A bond is any contact within 0.45 Å of the covalent radii's sum that no third atom bridges at over 80°. Formation energies have the Fermi level at the method's own valence edge, and exchange atoms with solid I₂ and O₂ molecules. They leave out what the glass itself gained, where undoing the defect shows a gain. An atom's spin or share is that in its Voronoi cell.", "charges_tried": ["+1", "0", "−1"], "site": "2 of 6", "place_angstrom": [1.6, 9.6, 10.1], "bonds_of_the_O_that_was_there_in_r2scan": "Al at 1.83, Al at 1.83, Al at 1.84 Å", "the_host_cells_atoms_by_number_of_bonds_in_r2scan": {"Al": {"4": 15, "5": 23, "6": 6}, "O": {"3": 53, "4": 13}}, "structure_before_relaxing_made_from_the_r2scan_host": {"lattice_angstrom": [[10.613, 0.201, -0.081], [0.205, 10.437, 0.081], [-0.082, 0.079, 10.507]], "positions_angstrom": {"Al1": [0.09, 1.56, 0.84], "Al2": [10.36, 4.73, 2.03], "Al3": [6.08, 9.12, 5.41], "Al4": [9.08, 7.19, 0.72], "Al5": [10.92, 10.19, 6.19], "Al6": [1.1, 4.56, 4.69], "Al7": [6.62, 8.23, 0.24], "Al8": [9.06, 8.56, 5.36], "Al9": [1.17, 6.33, 0.69], "Al10": [4.14, 3.89, 6.07], "Al11": [7.08, 5.2, 1.77], "Al12": [8.58, 2.74, 2.85], "Al13": [2.58, 0.48, 10.49], "Al14": [9.51, 4.34, 10.03], "Al15": [2.22, 7.5, 3.26], "Al16": [2.23, 0.08, 2.8], "Al17": [2.49, 2.92, 2.47], "Al18": [5.13, 1.25, 6.06], "Al19": [7.21, 7.86, 8.08], "Al20": [0.53, 5.56, 7.91], "Al21": [8.42, 10.6, 7.16], "Al22": [1.73, 3.21, 9.79], "Al23": [7.7, 0.56, 4.2], "Al24": [4.94, 3.39, 0.65], "Al25": [4.23, 6.46, 1.15], "Al26": [4.42, 6.78, 4.52], "Al27": [8.57, 10.39, 1.24], "Al28": [3.4, 0.84, 7.99], "Al29": [3.11, 9.39, 5.75], "Al30": [7.22, 7.48, 3.51], "Al31": [3.38, 5.25, 9.05], "Al32": [4.31, 8.61, 8.99], "Al33": [5.32, 0.55, 1.58], "Al34": [9.28, 2.84, 5.79], "Al35": [1.35, 7.0, 5.89], "Al36": [0.6, 8.96, 0.97], "Al37": [8.89, 1.88, 8.99], "Al38": [0.77, 8.59, 8.83], "Al39": [8.07, 4.79, 7.88], "Al40": [5.87, 0.5, 9.29], "Al41": [1.98, 2.05, 5.36], "Al42": [5.67, 2.74, 3.42], "Al43": [5.21, 6.2, 7.2], "Al44": [8.29, 5.3, 4.63], "O45": [8.32, 8.74, 7.01], "O46": [2.55, 9.13, 3.89], "O47": [5.61, 7.96, 4.1], "O48": [4.9, 7.86, 0.37], "O49": [7.68, 9.16, 4.2], "O50": [2.32, 1.61, 3.64], "O51": [1.3, 4.11, 2.92], "O52": [4.42, 4.56, 7.69], "O53": [2.65, 3.84, 5.13], "O54": [8.09, 3.51, 9.12], "O55": [4.93, 5.49, 5.53], "O56": [3.56, 0.18, 1.6], "O57": [6.92, 5.65, 3.52], "O58": [7.93, 7.68, 9.81], "O59": [6.89, 6.04, 7.9], "O60": [4.64, 10.19, 5.4], "O61": [0.76, 0.08, 1.77], "O62": [8.58, 7.0, 4.72], "O63": [9.1, 1.82, 7.19], "O64": [3.36, 1.94, 6.51], "O65": [9.35, 4.43, 3.54], "O66": [6.83, 9.94, 0.89], "O67": [7.57, 0.63, 8.7], "O68": [8.4, 4.39, 6.17], "O69": [5.33, 2.82, 5.15], "O70": [6.1, 9.01, 8.99], "O71": [10.71, 7.76, 10.08], "O72": [4.14, 6.87, 8.51], "O73": [3.13, 7.54, 5.64], "O74": [3.75, 6.57, 2.88], "O75": [10.49, 2.8, 9.6], "O76": [10.85, 8.54, 5.49], "O77": [1.85, 2.16, 0.93], "O78": [9.48, 8.92, 1.32], "O79": [8.15, 2.31, 4.53], "O80": [1.4, 6.33, 4.22], "O81": [1.78, 4.55, 8.55], "O82": [2.77, 6.14, 10.64], "O83": [0.5, 5.4, 6.19], "O84": [0.35, 2.83, 5.37], "O85": [1.73, 7.82, 1.67], "O86": [5.88, 7.9, 6.69], "O87": [1.59, 0.27, 5.76], "O88": [7.36, 7.29, 1.71], "O89": [10.36, 6.49, 1.81], "O90": [0.6, 4.6, 0.35], "O91": [8.48, 0.91, 2.59], "O92": [5.16, 1.19, 7.84], "O93": [9.6, 5.42, 8.55], "O94": [9.32, 0.88, 0.03], "O95": [9.36, 10.47, 5.44], "O96": [4.26, 3.12, 2.33], "O97": [1.21, 7.22, 7.77], "O98": [6.96, 3.41, 2.33], "O99": [9.81, 3.02, 1.61], "O100": [6.74, 0.37, 5.86], "O101": [2.28, 1.61, 9.1], "O102": [5.49, 5.13, 0.93], "O103": [5.94, 1.0, 3.18], "O104": [5.6, 1.76, 0.26], "O105": [8.56, 5.19, 0.74], "O106": [3.3, 9.5, 7.62], "O107": [3.5, 3.78, 10.14], "O108": [4.25, 10.33, 9.73], "O109": [10.49, 9.99, 7.86], "I110": [1.6, 9.6, 10.1]}}, "gap_in_hse06_ev": 5.55, "gap_in_r2scan_ev": 4.45, "levels": [{"charges": "+1/0", "above_valence_edge_in_hse06_ev": 4.95, "below_conduction_edge_in_hse06_ev": 0.6, "above_valence_edge_in_r2scan_ev": 3.93, "notes_on_hse06": ["Here a carrier lies mainly on the film's atoms beyond the defect's first neighbours at charge 0, in a trap that the film has anyway or that the defect made."]}, {"charges": "0/−1", "above_valence_edge_in_hse06_ev": 3.65, "below_conduction_edge_in_hse06_ev": 1.91, "above_valence_edge_in_r2scan_ev": 2.88, "notes_on_hse06": ["Here a carrier lies mainly on the film's atoms beyond the defect's first neighbours at charge 0 and −1, in a trap that the film has anyway or that the defect made."]}, {"charges": "+1/−1", "above_valence_edge_in_hse06_ev": 4.3, "below_conduction_edge_in_hse06_ev": 1.26, "above_valence_edge_in_r2scan_ev": 3.41, "notes_on_hse06": ["Here a carrier lies mainly on the film's atoms beyond the defect's first neighbours at charge −1, in a trap that the film has anyway or that the defect made."]}], "states_in_hse06": [{"charge": "+1", "unpaired_electrons": 0, "lowest_of_the_charges_tried_at_fermi_levels": "below 4.30 eV", "formation_energy_in_r2scan_ev": 4.45, "correction_included_in_hse06_ev": 0.48, "bonds_of_the_added_I": "Al at 2.50, Al at 2.86, Al at 2.93, Al at 2.93 Å", "unpaired_electrons_tried_in_either_method": [0], "starts": {"HSE06": 1, "r²SCAN": 11}, "largest_force_ev_per_angstrom": 0.046, "relaxed_positions_of_atoms_that_moved_over_0.15_angstrom": {"Al13": [3.34, 1.24, 10.66], "Al17": [2.53, 2.98, 2.66], "Al19": [7.2, 7.68, 8.08], "Al20": [0.47, 5.43, 7.85], "Al21": [8.53, 10.77, 7.1], "Al22": [1.77, 3.38, 9.87], "Al24": [4.84, 3.64, 0.89], "Al25": [4.16, 6.59, 1.12], "Al28": [3.56, 0.97, 8.02], "Al33": [5.4, 0.56, 1.71], "Al36": [0.44, 9.08, 1.24], "Al38": [-0.43, 8.09, 8.43], "Al40": [6.0, 0.3, 9.03], "O45": [8.69, 8.14, 7.2], "O56": [3.67, 0.18, 1.7], "O59": [6.82, 5.9, 7.95], "O61": [0.71, 0.16, 1.95], "O71": [10.39, 7.54, 9.98], "O77": [2.02, 2.22, 1.03], "O82": [2.69, 6.36, 10.59], "O85": [1.55, 7.86, 1.69], "O86": [6.06, 7.84, 6.63], "O92": [5.32, 1.31, 7.78], "O96": [4.26, 3.36, 2.58], "O97": [0.89, 7.16, 7.69], "O101": [2.66, 1.94, 9.16], "O102": [5.47, 5.3, 1.0], "O104": [5.13, 1.92, 0.57], "O106": [3.6, 9.64, 7.58], "O107": [3.47, 4.05, 10.31], "O108": [4.5, 10.51, 9.72], "O109": [10.16, 9.99, 7.74], "I110": [1.7, 9.66, 9.7]}}, {"charge": "0", "unpaired_electrons": 1, "carriers": "some trapped elsewhere in the film", "formation_energy_in_r2scan_ev": 8.39, "bonds_of_the_added_I": "Al at 2.83, Al at 2.83, Al at 2.91 Å", "atoms_with_most_spin": [{"atom": "Al36", "spin": 0.35, "from_the_added_atom_angstrom": 3.2, "bonds": "O at 1.73, O at 1.75, O at 1.79 Å"}, {"atom": "Al8", "spin": 0.32, "from_the_added_atom_angstrom": 6.1, "bonds": "O at 1.76, O at 1.79, O at 1.87, O at 1.90 Å"}], "other_minima": [{"uncorrected_energy_over_this_in_hse06_ev": 0.15, "unpaired_electrons": 1}, {"uncorrected_energy_over_this_in_hse06_ev": 0.49, "unpaired_electrons": 1}], "unpaired_electrons_tried_in_either_method": [1], "starts": {"HSE06": 4, "r²SCAN": 16}, "largest_force_ev_per_angstrom": 0.024, "relaxed_positions_of_atoms_that_moved_over_0.15_angstrom": {"Al4": [8.99, 7.08, 0.62], "Al8": [9.44, 8.65, 4.55], "Al9": [1.02, 6.46, 0.61], "Al13": [3.29, 1.2, 10.64], "Al17": [2.52, 2.98, 2.63], "Al19": [7.18, 7.69, 8.12], "Al21": [8.56, 10.42, 7.12], "Al22": [1.73, 3.37, 9.86], "Al24": [4.82, 3.63, 0.89], "Al27": [8.51, 10.45, 1.07], "Al28": [3.54, 0.93, 8.01], "Al36": [0.17, 8.94, 2.12], "Al38": [-0.38, 8.19, 8.46], "Al39": [8.03, 4.64, 7.86], "Al40": [5.98, 0.25, 9.03], "O45": [8.61, 8.48, 7.47], "O49": [7.69, 9.16, 3.99], "O56": [3.67, 0.19, 1.7], "O58": [7.72, 7.54, 9.85], "O59": [6.83, 5.88, 7.92], "O61": [0.63, 0.17, 2.08], "O62": [8.69, 7.05, 4.57], "O66": [6.78, 10.05, 0.77], "O67": [7.68, 0.47, 8.67], "O71": [10.32, 7.43, 9.91], "O76": [11.01, 8.56, 5.4], "O77": [1.99, 2.19, 1.03], "O78": [9.27, 8.9, 1.22], "O82": [2.65, 6.38, 10.63], "O85": [1.49, 7.85, 1.82], "O86": [6.06, 7.81, 6.64], "O92": [5.32, 1.24, 7.76], "O93": [9.55, 5.24, 8.52], "O95": [9.41, 10.37, 5.28], "O96": [4.25, 3.37, 2.58], "O97": [0.88, 7.18, 7.69], "O100": [6.85, 0.2, 5.86], "O101": [2.65, 1.95, 9.14], "O102": [5.45, 5.29, 1.01], "O104": [5.1, 1.93, 0.55], "O106": [3.55, 9.61, 7.56], "O107": [3.42, 4.06, 10.35], "O108": [4.47, 10.5, 9.7], "O109": [10.34, 10.06, 7.72], "I110": [1.67, 9.6, 9.95]}}, {"charge": "−1", "unpaired_electrons": 0, "carriers": "some trapped elsewhere in the film", "lowest_of_the_charges_tried_at_fermi_levels": "above 4.30 eV", "formation_energy_in_r2scan_ev": 11.27, "correction_included_in_hse06_ev": 0.06, "bonds_of_the_added_I": "Al at 2.77, Al at 2.84, Al at 2.89 Å", "shortest_new_or_shortened_unbridged_contacts_between_the_films_cations": ["Al8–Al36 at 2.50 Å"], "trapped_pairs": [{"what": "a pair of electrons", "mainly_on": [{"atom": "Al36", "share": 0.29, "from_the_added_atom_angstrom": 3.4, "bonds": "O at 1.78, O at 1.81, O at 1.87, Al at 2.50 Å"}, {"atom": "Al8", "share": 0.28, "from_the_added_atom_angstrom": 5.9, "bonds": "O at 1.81, O at 1.82, O at 1.94, O at 2.10, Al at 2.50 Å"}]}], "unpaired_electrons_tried_in_either_method": [0, 2], "starts": {"HSE06": 1, "r²SCAN": 33}, "largest_force_ev_per_angstrom": 0.027, "relaxed_positions_of_atoms_that_moved_over_0.15_angstrom": {"Al4": [8.99, 7.1, 0.61], "Al8": [9.59, 8.64, 4.43], "Al9": [1.0, 6.49, 0.62], "Al13": [3.29, 1.2, 10.65], "Al17": [2.51, 2.97, 2.64], "Al19": [7.17, 7.69, 8.13], "Al21": [8.56, 10.4, 7.12], "Al22": [1.73, 3.37, 9.89], "Al24": [4.82, 3.64, 0.91], "Al25": [4.11, 6.58, 1.16], "Al27": [8.51, 10.44, 1.06], "Al28": [3.53, 0.94, 8.02], "Al32": [4.18, 8.68, 9.06], "Al36": [0.04, 8.9, 2.29], "Al38": [-0.37, 8.19, 8.47], "Al39": [8.03, 4.63, 7.86], "Al40": [5.98, 0.25, 9.03], "O45": [8.61, 8.48, 7.53], "O48": [4.81, 7.98, 0.4], "O49": [7.6, 9.18, 4.03], "O56": [3.66, 0.19, 1.71], "O58": [7.67, 7.47, 9.86], "O59": [6.82, 5.87, 7.9], "O61": [0.62, 0.15, 2.03], "O62": [8.69, 7.08, 4.61], "O66": [6.77, 10.05, 0.78], "O67": [7.67, 0.48, 8.66], "O71": [10.3, 7.4, 9.89], "O76": [11.03, 8.56, 5.54], "O77": [2.0, 2.2, 1.03], "O78": [9.28, 8.91, 1.1], "O82": [2.64, 6.38, 10.63], "O85": [1.45, 7.88, 1.79], "O86": [6.06, 7.82, 6.64], "O91": [8.39, 0.92, 2.45], "O92": [5.31, 1.26, 7.77], "O93": [9.55, 5.22, 8.52], "O95": [9.4, 10.35, 5.32], "O96": [4.24, 3.38, 2.6], "O97": [0.91, 7.16, 7.75], "O100": [6.84, 0.21, 5.89], "O101": [2.65, 1.96, 9.15], "O102": [5.44, 5.31, 1.04], "O104": [5.09, 1.93, 0.57], "O106": [3.57, 9.63, 7.55], "O107": [3.44, 4.07, 10.35], "O108": [4.47, 10.52, 9.71], "O109": [10.33, 10.09, 7.77], "I110": [1.71, 9.57, 9.93]}}]}